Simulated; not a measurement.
{"formula": "La6Co13In", "space_group": "I4/mcm", "property": "orbital make-up of the electronic states", "method": {"name": "r²SCAN, with Löwdin's projections of the states", "program": "our DFT code", "known_error": "In our tests on 61 crystals, our DFT code and VASP agreed within 0.05 eV on a centre and 1 point on a share nine times in ten, but another choice of orbitals often changes a share by 10 to 60% of itself, and typically moves a centre by 0.1 eV, or by 0.3 for an early metal's d and 0.7 for a metal's p."}, "notes": ["Our DFT code projects the states on free atoms' orbitals, made orthogonal by Löwdin's method, and our own script averages over energy, so counts and shares are approximate.", "A shell's centre is the mean energy of the middle 80% of its filled states, over all its element's atoms, and its marks are the means around their 10% and 90% points. Its count includes its share of the bonds, so a formally empty shell has one too.", "Energies are from the Fermi level, and states are counted down to −12 eV, or −17 for La 5d, In 5s and In 5p. A shell may have gaps between its marks, so its centre is a mean and needn't be a level. Weight in a distant band can pull a mark far out, and the centre too.", "Densities of states are of both spins, and are converged to about 5%, except beside narrow peaks and in dips. Those at the Fermi level are averaged over about 0.1 eV, so beside a steep edge they take in its tail.", "The rest of the states lies in shells that aren't named, such as most elements' outer s, or in no orbital, as between the atoms. Most metals' empty p shells aren't projected on, so their neighbours' counts and shares take in part of that weight.", "The d shell of La is wide enough to take in part of the neighbours' states, so its weight in the filled states and at the Fermi level can be too high.", "The f shell of La is empty in the free atom, so its count is mixed in from other states, and its weight in the filled states and at the Fermi level depends much on the projection.", "These states are calculated without spin–orbit coupling, which would split In 5p.", "The remaining notes are on the crystal's structure and ground state.", "r²SCAN puts the magnetic metals Cr, Fe and Co too low in energy beside many of their compounds, so one that has been made can seem unstable, most of all where that element is among its competing phases.", "r²SCAN can give a metal moments that are too large, or that the real one lacks, and can choose the wrong order."], "structure": {"cell": {"a": 7.926, "c": 24.292}, "sites": [["La", "8f", 0, 0, 0.1035], ["La", "16l", 0.1583, 0.6583, 0.1824], ["Co", "4d", 0, 0.5, 0], ["Co", "16k", 0.0641, 0.209, 0], ["Co", "16l", 0.112, 0.612, 0.4147], ["Co", "16l", 0.1793, 0.6793, 0.0544], ["In", "4a", 0, 0, 0.25]], "relaxed_in": "r²SCAN", "starting_structure": "a calculated one from the Materials Project"}, "values": {"filled_shells": {"La 5d": {"electrons_per_atom": 2.3, "centre_eV": -1.58, "lower_mark_eV": -4.4, "upper_mark_eV": -0.3}, "La 4f": {"electrons_per_atom": 0.2, "centre_eV": -1.14, "lower_mark_eV": -3.4, "upper_mark_eV": -0.2}, "Co 3d": {"electrons_per_atom": 7.7, "centre_eV": -2.64, "lower_mark_eV": -4.6, "upper_mark_eV": -0.8}, "In 5s": {"electrons_per_atom": 1.2, "centre_eV": -5.27, "lower_mark_eV": -5.5, "upper_mark_eV": -3.9}, "In 5p": {"electrons_per_atom": 2.3, "centre_eV": -1.02, "lower_mark_eV": -2.2, "upper_mark_eV": -0.2}}, "states_at_the_fermi_level_per_eV_per_atom": 0.68, "mean_states_per_eV_per_atom_in_ranges_from_the_fermi_level": {"−1.5 to 0 eV": 1.09, "−0.3 to 0 eV": 1.09, "0 to 0.3 eV": 0.82, "0 to 1.5 eV": 1.18}, "shares_at_the_fermi_level_percent": {"Co 3d": 57, "La 5d": 24, "In 5p": 4, "La 4f": 3, "the rest": 12}, "states_at_the_fermi_level_per_eV_per_atom_of_its_element": {"La 5d": 0.55, "La 4f": 0.063, "Co 3d": 0.6, "In 5s": 0.012, "In 5p": 0.53}}, "ground_state": {"method": "r²SCAN", "program": "our DFT code", "energy_above_hull_meV_per_atom": 18, "magnetic_order": "ferromagnetic"}, "notes_on_the_results": {"notes": ["Within 1.5 eV of the Fermi level the density of states, per eV and atom and averaged over about 0.1 eV, is highest (1.45) at +1.20 eV. Within 1.5 eV of the Fermi level it is lowest (0.67) at +0.05 eV."]}, "run_times": {"this_property": ["Our DFT code, r²SCAN single point with density of states (40 atoms, 5×5×5 k-mesh, 9×9×9 k-mesh for the density of states, spin-polarised): 13 min on 16 vCPUs (AMD EPYC)."]}}